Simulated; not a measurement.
{"formula": "Cu2NiSn", "space_group": "P4/mmm", "property": "plasma frequency and Fermi velocity", "method": {"name": "r²SCAN", "program": "The DFT code and BoltzTraP2 26.3.1", "known_error": "In our tests on 28 metals, its plasma frequencies missed the measured ones by 13% in the median and were mostly too high, most of all in the magnets Fe and FeSn, at 1.7 and 2.6 times the measured."}, "notes": ["BoltzTraP2 interpolated the bands from 336 irreducible k-points. The sums over the Fermi surface are at 300 K, without spin–orbit coupling. The plasma frequency is Drude's, unscreened. All electrons are taken to have one mean free path λ, which isn't calculated. Correlations that make electrons heavier are left out."], "structure": {"cell": {"a": 3.703, "c": 3.919}, "sites": [["Cu", "2e", 0, 0.5, 0.5], ["Ni", "1a", 0, 0, 0], ["Sn", "1c", 0.5, 0.5, 0]], "relaxed_in": "r²SCAN", "starting_structure": "a calculated one from the Alexandria database"}, "values": {"plasma_frequency_eV": 7.07, "rms_fermi_velocity_1e5_m_per_s": 7.95, "resistivity_times_mean_free_path_1e-16_ohm_m2": 7.97, "lowest_plasma_frequency_eV": 6.39, "highest_plasma_frequency_eV": 7.38, "resistivity_times_mean_free_path_along_best_axis_1e-16_ohm_m2": 7.69, "resistivity_times_mean_free_path_along_worst_axis_1e-16_ohm_m2": 8.61}, "ground_state": {"method": "r²SCAN", "program": "dft", "energy_above_hull_meV_per_atom": 107, "magnetic_order": "none"}, "notes_on_the_results": {"notes": ["The plasma frequency is 7.38 eV in the ab plane and 6.39 along c, with a root mean square of 7.07. On their own k-mesh, these sums have 0.41 states per eV and atom at the Fermi level.", "The resistivity times λ is 7.69 × 10⁻¹⁶ Ω m² in the ab plane and 8.61 along c, with a harmonic mean of 7.97."]}, "run_times": {"this_property": ["r²SCAN single point with band energies, 3 runs (4 atoms, 810 k-points): from 9 s (bands at 135 k-points) to 17 s (bands at 320 k-points) on 4 vCPUs (Intel Xeon), summing to 35 s.", "BoltzTraP2, band interpolation and Boltzmann transport, 2 runs (4 atoms, 3 bands): 7 s (135 irreducible k-points) and 8 s (336 irreducible k-points) on 4 vCPUs (AMD EPYC).", "Together these used 3.3 vCPU-minutes."]}}